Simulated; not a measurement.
{"formula": "CoGaAl", "space_group": "Pnma", "property": "plasma frequency and Fermi velocity", "method": {"name": "r²SCAN", "program": "The DFT code and BoltzTraP2 26.3.1", "known_error": "In our tests on 28 metals, its plasma frequencies missed the measured ones by 13% in the median and were mostly too high, most of all in the magnets Fe and FeSn, at 1.7 and 2.6 times the measured."}, "notes": ["BoltzTraP2 interpolated the bands from 1332 irreducible k-points. The sums over the Fermi surface are at 300 K, without spin–orbit coupling. The plasma frequency is Drude's, unscreened. All electrons are taken to have one mean free path λ, which isn't calculated. Correlations that make electrons heavier are left out.", "The remaining notes are on the crystal's structure and ground state.", "r²SCAN puts the magnetic metals Cr, Fe and Co too low in energy beside many of their compounds, so one that has been made can seem unstable, most of all where that element is among its competing phases."], "values": {"plasma_frequency_eV": 3.63, "rms_fermi_velocity_1e5_m_per_s": 4.11, "resistivity_times_mean_free_path_1e-16_ohm_m2": 16.0, "lowest_plasma_frequency_eV": 2.85, "highest_plasma_frequency_eV": 4.69, "resistivity_times_mean_free_path_along_best_axis_1e-16_ohm_m2": 9.3, "resistivity_times_mean_free_path_along_worst_axis_1e-16_ohm_m2": 28.8}, "structure": {"cell": {"a": 7.764, "b": 4.02, "c": 5.644}, "sites": [["Co", "4c", 0.1134, 0.25, 0.0012], ["Ga", "4c", 0.3608, 0.25, 0.2532], ["Al", "4c", 0.3571, 0.25, 0.7427]], "relaxed_in": "r²SCAN", "starting_structure": "a calculated one from the Alexandria database"}, "ground_state": {"method": "r²SCAN", "program": "dft", "energy_above_hull_meV_per_atom": 95, "magnetic_order": "none"}, "notes_on_the_results": {"notes": ["The plasma frequency is 4.69 eV along b, 3.06 along a and 2.85 along c, with a root mean square of 3.63. On their own k-mesh, these sums have 0.44 states per eV and atom at the Fermi level.", "The resistivity times λ is 9.30 × 10⁻¹⁶ Ω m² along b, 22.1 along a and 28.8 along c, with a harmonic mean of 16.0."]}, "run_times": {"this_property": ["r²SCAN single point with band energies, 7 runs (12 atoms, 240 k-points): from 11 s (bands at 84 k-points) to 32 s (bands at 1,332 k-points) on 16 vCPUs (AMD EPYC), summing to 2.1 min.", "BoltzTraP2, band interpolation and Boltzmann transport, 4 runs (12 atoms, 6 bands): from 3 s (84 irreducible k-points) to 11 s (1,332 irreducible k-points) on 4 vCPUs (Intel Xeon), summing to 21 s.", "Together these used 35 vCPU-minutes."]}}